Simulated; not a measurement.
{"formula": "HfZrFe2", "space_group": "P4/mmm", "property": "magnetic ordering temperature, exchange couplings and magnons", "method": {"name": "r²SCAN linear response, with a classical Monte Carlo", "program": "The DFT code and UppASD 6.0.2"}, "notes": ["The spins are turned slightly, with all the electrons free to relax, and the energy is mapped on E = −Σ J e·e over pairs of unit vectors, so a positive J favours parallel spins.", "The Curie–Weiss temperature is much rougher than an ordering temperature, and can have the wrong sign where couplings compete.", "A coupling's neighbours are the number of such pairs that an atom of its first site has, on average.", "The values leave out spin–orbit coupling.", "The remaining notes are on the crystal's structure and ground state.", "r²SCAN puts the magnetic metals Cr, Fe and Co too low in energy beside many of their compounds, so one that has been made can seem unstable, most of all where that element is among its competing phases.", "r²SCAN can give a metal moments that are too large, or that the real one lacks, and can choose the wrong order."], "caution": "Some of these results are doubtful; see the notes after them.", "structure": {"cell": {"a": 4.49, "c": 3.128}, "sites": [["Hf", "1a", 0, 0, 0], ["Zr", "1c", 0.5, 0.5, 0], ["Fe", "2e", 0, 0.5, 0.5]], "relaxed_in": "r²SCAN", "starting_structure": "a calculated one from the Alexandria database"}, "values": {"neel_temperature_K": 517, "mean_field_temperature_K": 613, "curie_weiss_temperature_K": 230, "model_keeps_the_order": true, "magnon_bandwidth_meV": 387, "fastest_magnon_speed_km_per_s": 74, "slowest_magnon_speed_km_per_s": 41, "mean_spins_by_hirshfeld_partitioning_μB": {"Fe": 1.18}, "chief_couplings": [{"pair": "Fe–Fe", "distance_Å": 3.13, "neighbours": 2, "spins": "opposed", "J_meV": 7.6}, {"pair": "Fe–Fe", "distance_Å": 3.18, "neighbours": 4, "spins": "parallel", "J_meV": 19.6}, {"pair": "Fe–Fe", "distance_Å": 4.46, "neighbours": 8, "spins": "opposed", "J_meV": -3.6}, {"pair": "Fe–Fe", "distance_Å": 4.49, "neighbours": 2, "spins": "parallel", "J_meV": -2.6}, {"pair": "Fe–Fe", "distance_Å": 4.49, "neighbours": 2, "spins": "parallel", "J_meV": -1.0}, {"pair": "Fe–Fe", "distance_Å": 5.47, "neighbours": 8, "spins": "opposed", "J_meV": -4.4}, {"pair": "Fe–Fe", "distance_Å": 6.26, "neighbours": 2, "spins": "parallel", "J_meV": 2.9}, {"pair": "Fe–Fe", "distance_Å": 6.35, "neighbours": 4, "spins": "parallel", "J_meV": 8.2}]}, "ground_state": {"method": "r²SCAN", "program": "dft", "energy_above_hull_meV_per_atom": 117, "magnetic_order": "antiferromagnetic"}, "notes_on_the_results": {"notes": ["In this calculation it is a metal. The spins of Fe are given the atoms' own moments, by Hirshfeld's partitioning, since the DFT code's figure for the moment that turns with each is much smaller, or of the other sign. The magnons depend on that choice, and are rough.", "All of one atom's couplings add up to: Fe +158 meV. In such a sum each counts as positive where it favours this order. The model fades them out between 12 and 24 Å, and each sum is of the faded ones, though the chief couplings are given whole. In the model, parallel spins lie 49 meV per spin above this order, with the structure held.", "In the model this order is stable against every small turn, so no spiral, canting or other order lies lower.", "Moments this small change their size as they turn, which the model leaves out, so the temperatures may be wrong by a factor of two or more.", "The magnons are from linear spin-wave theory without anisotropy. The higher magnons would be broadened by the electrons' spin flips. The model holds these small moments at a fixed size, so its magnons may be far off.", "The response is on a k-mesh of 864 points, with a smearing of 0.1 eV.", "A metal's distant couplings converge slowly. In our test on 142 metals of up to 16 atoms, by the force theorem, a k-mesh 1.5 times as fine, with the couplings faded out by 36 Å, changed the mean-field temperature by a median 1%. It changed those stiffnesses and magnon speeds that we would give as values by a median 3%, and one in ten by over 14%, and it reversed the order's stability against small turns in 9 of the metals."]}, "run_times": {"this_property": ["r²SCAN single point (8 atoms, 108 k-points, spin-polarised, light settings): 12 s on 4 vCPUs (Intel Xeon).", "r²SCAN single point with exchange couplings (8 atoms, 864 k-points, spin-polarised): 9.5 min on 8 vCPUs (Intel Xeon).", "UppASD, classical Heisenberg Monte Carlo temperature scan with the model's ground state and spin waves (4 spins and 3,692 couplings per cell, supercells of some thousands of spins): 6.4 min on 4 vCPUs (AMD EPYC).", "Together these used 1.7 vCPU-hours."]}}